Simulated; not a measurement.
{"formula": "BaBiO3", "space_group": "C2/m", "property": "band gap", "method": {"name": "HSE06, without phonons or spin–orbit coupling, but for the values that name the coupling", "program": "dft"}, "notes": ["HSE06's band edges were sought on its k-mesh, at points where the ground state's bands lie at or near their edges, and where its own levels pointed to a narrower gap. So a place that symmetry doesn't fix is usually taken from those bands, and is only rough.", "The change that spin–orbit coupling makes to the gap is from HSE06 made self-consistent with it.", "In our tests on 16 gaps under 4 eV, HSE06 with the coupling was 0.2 eV narrower than measured on average, and it can be 1 eV narrower in an ionic crystal.", "Coordinates of k are in the reciprocal axes of the conventional cell."], "values": {"band_gap_eV": 0.68, "gap_type": "indirect", "valence_top_at": "near k = (0.02, 0.49, −0.5)", "conduction_bottom_at": "zone-boundary point k = (0, 0, 0.5)", "least_direct_gap_eV": 1.77, "least_direct_gap_at": "near k = (0, 0.16, 0.5)", "band_gap_with_spin_orbit_eV": 0.59, "least_direct_gap_with_spin_orbit_eV": 1.7}, "structure": {"cell": {"a": 10.641, "b": 6.15, "c": 6.207, "beta": 125.33}, "sites": [["Ba", "4i", 0.2489, 0, 0.7425], ["Bi", "2a", 0, 0, 0], ["Bi", "2d", 0, 0.5, 0.5], ["O", "4i", 0.2606, 0, 0.1886], ["O", "8j", 0.0396, 0.2577, 0.3011]], "relaxed_in": "r²SCAN", "starting_structure": "a measured one from the Crystallography Open Database"}, "ground_state": {"method": "r²SCAN", "program": "dft", "energy_above_hull_meV_per_atom": 0, "band_gap_eV": 0.29, "band_gap_with_spin_orbit_eV": 0.22, "magnetic_order": "none"}, "notes_on_the_results": {"on_the_method": {"known_error": "In our tests on 27 semiconductors to which it gave under 1 eV, HSE06 missed the measured gap by 0.2 eV on average."}}, "run_times": {"this_property": ["HSE06 single point with band energies, 2 runs (10 atoms): 21 s (3×3×3 k-mesh, bands at 3 k-points) and 2.0 min (105 k-points, bands at 7 k-points) on 16 vCPUs.", "HSE06+SOC single point with band energies (10 atoms, 3×3×3 k-mesh, bands at 3 k-points): 2.3 min on 16 vCPUs (AMD EPYC).", "Together these used 75 vCPU-minutes."]}}